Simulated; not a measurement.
{"formula": "Co3S4", "space_group": "Fd-3m", "property": "relaxed structure and ground state", "method": {"name": "r²SCAN", "program": "VASP 6.6.1", "in_general": "The crystal is relaxed with density functional theory in VASP, a plane-wave PAW code, using r²SCAN, a meta-GGA functional, with spin. DFT starts from a learned potential's guess (PET-MAD or PET-OMat) where that lies near the starting structure, and from the starting structure too where the guess goes far. A few collinear magnetic orders are tried wherever a moment survives, and the relaxation keeps the starting symmetry unless such an order lowers it. All this is at 0 K, for perfectly ordered crystals, without zero-point energy, spin–orbit coupling, a Hubbard U or long-range dispersion forces. VASP gives the energies, forces and stresses, and our own optimiser moves the atoms and the cell, with the stress corrected for the finite cutoff."}, "structure": {"origin_choice": 2, "cell": {"a": 9.452}, "sites": [["Co", "8a", 0.125, 0.125, 0.125], ["Co", "16d", 0.5, 0.5, 0.5], ["S", "32e", 0.2619, 0.2619, 0.2619]], "relaxed_in": "r²SCAN", "starting_structure": "a measured one from the Crystallography Open Database", "before_relaxation": {"space_group": "Fd-3m", "origin_choice": 2, "cell": {"a": 9.401}, "sites": [["Co", "8a", 0.125, 0.125, 0.125], ["Co", "16d", 0.5, 0.5, 0.5], ["S", "32e", 0.26, 0.26, 0.26]]}}, "values": {"volume_Å3_per_atom": 15.08, "density_g_per_cm3": 4.8, "formation_energy_eV_per_atom": -0.544, "cohesive_energy_eV_per_atom": 4.23, "band_gap_eV": 0.5, "least_direct_gap_eV": 0.63, "magnetic_order": "antiferromagnetic", "net_spin_moment_μB_per_formula_unit": 0.0, "largest_atomic_spin_moment_μB": 2.02}, "measured": ["Measured at an unlisted temperature: a = 9.401 Å (Lundqvist and Westgren, Zeitschrift für anorganische und allgemeine Chemie, 1938; COD 1011005). Cells that old were often given in kX units, and so may be 0.2% too short. The relaxed volume is 1.6% larger. In the measured cell, the relaxed fractional coordinates put every atom within 0.04 Å of its measured place."], "notes_on_the_results": {"notes": ["Relaxed Co₃S₄: space group Fd-3m, 14 atoms in the primitive cell, 15.08 Å³ per atom, 4.80 g/cm³", "Neighbours: Co1 has 4 S at 2.24 Å [CoS₄ tetrahedron]. Co2 has 6 S at 2.26 Å [CoS₆ octahedron, angles 84 to 96°]. S has 4 Co (1 at 2.24 and 3 at 2.26 Å). The shortest Co–Co distance is 3.34 Å.", "Formation energy: −0.544 eV per atom, from ferromagnetic fcc Co (space group Fm-3m, lower in r²SCAN than its usual form) and orthorhombic S₈ (space group Fddd).", "Cohesive energy: 4.23 eV per atom, from free atoms. The elements' own are Co 4.70, S 2.93. These all leave out spin–orbit coupling, which usually lowers a free atom's energy more than a bound one's, and so would probably lower the crystal's cohesive energy by up to about 0.06 eV per atom.", "Magnetism: antiferromagnetic, with no net moment. Spins are opposed in all of the Co1–Co1 pairs at 4.09 Å. The spins form alternating (100) layers, 2.4 Å apart. The moments within atomic spheres, whose radii are about 0.4 of each atom's shortest bond and so grow with it, are Co1 ±2.02 μB.", "This is the lowest state found from 15 collinear starts. On the structure relaxed from parallel spins, rougher runs with fewer k-points give the states these energies in meV per magnetic atom, by the share of Co1–Co1 pairs that are opposed: this order (all at 4.11 Å), −117; half at 4.11 Å, −74; parallel, 0; no moments, +789. With each relaxed and with the full k-points, this state lies 125 meV per magnetic atom below parallel spins. In the list, the states at 0 and +789 are metals. The atoms that count as magnetic here are 1/3 of the Co.", "Band gap (r²SCAN): 0.50 eV, indirect, from L to a point near k = (1, 0.08, 0.08). The least direct gap is 0.63 eV, at W. Here k is in the reciprocal axes of the conventional cell."]}, "run_times": {"this_calculation": ["VASP, r²SCAN single point, 15 runs (14 atoms): from 3.9 min (3×3×3 k-mesh, spin-polarised, light settings) to 41 min (5×5×5 k-mesh, spin-polarised, light settings) on 4 vCPUs, summing to 3.4 h.", "VASP, r²SCAN single point, 5 runs (spin-polarised): from 4.3 min (14 atoms, 5×5×5 k-mesh, light settings) to 17 min (28 atoms, 64 k-points, light settings) on 16 vCPUs, summing to 50 min.", "The learned potential PET-OMat, finite-difference Hessian to precondition DFT's relaxation, 3 runs (14 atoms): 8 to 11 s each on 4 vCPUs (AMD EPYC), summing to 28 s.", "VASP, r²SCAN relaxation, 3 runs (14 atoms): from 4.6 min (5×5×5 k-mesh, 5 steps) to 14 min (5×5×5 k-mesh, spin-polarised, 5 steps) on 16 vCPUs (AMD EPYC), summing to 24 min.", "VASP, r²SCAN single point with band energies (14 atoms, 5×5×5 k-mesh, bands at 55 k-points, spin-polarised): 14 min on 16 vCPUs (AMD EPYC).", "Together these used 37 vCPU-hours."]}}